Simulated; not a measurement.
{"formula": "Nb4ZnC2", "space_group": "Cmcm", "property": "Bader charges", "method": {"name": "r²SCAN, with Bader's analysis of the density", "program": "our DFT code", "known_error": "In our tests on over 100 crystals, our DFT code's and VASP's mean charges of an element differed by 0.01 e in the median, and by about 0.3 e at most, in perchlorates, where our DFT code's match a calculation with all the electrons."}, "notes": ["Sites are numbered by element in the order of the structure's list, and are given only where an element's atoms differ by 0.05 e or more.", "A Bader charge is not an oxidation state: in a salt it's usually smaller, and in an alloy it also counts how the atoms share the space.", "Our own script averages the atoms' charges, and gives any maximum of the density on a bond between two like atoms of a non-metal or metalloid to those atoms.", "Electrons between the atoms, as in an electride, count as an atom's unless the density has a maximum there."], "structure": {"cell": {"a": 3.281, "b": 10.6, "c": 11.179}, "sites": [["Nb", "4a", 0, 0, 0], ["Nb", "4c", 0, 0.4197, 0.25], ["Nb", "8f", 0, 0.2603, 0.6074], ["Zn", "4c", 0, 0.1091, 0.25], ["C", "8f", 0, 0.365, 0.0615]], "relaxed_in": "r²SCAN", "starting_structure": "a calculated one from the Alexandria database"}, "values": {"mean_charges_e": {"Nb": 1.23, "Zn": -1.07, "C": -1.92}, "charges_of_unlike_sites_e": {"Nb1": 1.43, "Nb2": 0.98, "Nb3": 1.25}, "mean_basin_volumes_Å3": {"Nb": 14.0, "Zn": 17.5, "C": 11.9}}, "ground_state": {"method": "r²SCAN", "program": "our DFT code", "energy_above_hull_meV_per_atom": 39, "magnetic_order": "none"}, "run_times": {"this_property": ["Our DFT code, r²SCAN single point with Bader charges (14 atoms, 450 k-points): 15 s on 16 vCPUs (AMD EPYC)."]}}